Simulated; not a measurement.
{"formula": "Cu8AgAl4", "space_group": "Pmm2", "property": "orbital make-up of the electronic states", "method": {"name": "r²SCAN, with Löwdin's projections of the states", "program": "our DFT code", "known_error": "In our tests on 61 crystals, our DFT code and VASP agreed within 0.05 eV on a centre and 1 point on a share nine times in ten, but another choice of orbitals often changes a share by 10 to 60% of itself, and typically moves a centre by 0.1 eV, or by 0.3 for an early metal's d and 0.7 for a metal's p."}, "notes": ["Our DFT code projects the states on free atoms' orbitals, made orthogonal by Löwdin's method, and our own script averages over energy, so counts and shares are approximate.", "A shell's centre is the mean energy of the middle 80% of its filled states, over all its element's atoms, and its marks are the means around their 10% and 90% points. Its count includes its share of the bonds, so a formally empty shell has one too.", "Energies are from the Fermi level, and states are counted down to −12 eV, or −17 for Al 3p. A shell may have gaps between its marks, so its centre is a mean and needn't be a level. Weight in a distant band can pull a mark far out, and the centre too.", "Densities of states are of both spins, and are converged to about 5%, except beside narrow peaks and in dips. Those at the Fermi level are averaged over about 0.1 eV, so beside a steep edge they take in its tail."], "caution": "Some of these results are doubtful; see the notes after them.", "structure": {"cell": {"a": 2.779, "b": 4.092, "c": 15.149}, "sites": [["Cu", "1a", 0, 0, 0], ["Cu", "1a", 0, 0, 0.2814], ["Cu", "1b", 0, 0.5, 0.098], ["Cu", "1b", 0, 0.5, 0.6778], ["Cu", "1c", 0.5, 0, 0.4206], ["Cu", "1c", 0.5, 0, 0.6902], ["Cu", "1d", 0.5, 0.5, 0.243], ["Cu", "1d", 0.5, 0.5, 0.5329], ["Ag", "1a", 0, 0, 0.8342], ["Al", "1a", 0, 0, 0.5585], ["Al", "1b", 0, 0.5, 0.3877], ["Al", "1c", 0.5, 0, 0.1402], ["Al", "1d", 0.5, 0.5, 0.9474]], "relaxed_in": "r²SCAN", "starting_structure": "a calculated one from the Alexandria database"}, "values": {"filled_shells": {"Cu 3d": {"electrons_per_atom": 9.7, "centre_eV": -3.62, "lower_mark_eV": -5.0, "upper_mark_eV": -2.3}, "Ag 4d": {"electrons_per_atom": 9.8, "centre_eV": -5.16, "lower_mark_eV": -6.2, "upper_mark_eV": -3.6}, "Al 3p": {"electrons_per_atom": 2.7, "centre_eV": -4.22, "lower_mark_eV": -8.1, "upper_mark_eV": -0.8}}, "states_at_the_fermi_level_per_eV_per_atom": 0.24, "mean_states_per_eV_per_atom_in_ranges_from_the_fermi_level": {"−1.5 to 0 eV": 0.3, "−0.3 to 0 eV": 0.23, "0 to 0.3 eV": 0.24, "0 to 1.5 eV": 0.24}, "shares_at_the_fermi_level_percent": {"Al 3p": 40, "Cu 3d": 19, "Ag 4d": 1, "the rest": 40}, "states_at_the_fermi_level_per_eV_per_atom_of_its_element": {"Cu 3d": 0.075, "Ag 4d": 0.045, "Al 3p": 0.31}}, "ground_state": {"method": "r²SCAN", "program": "our DFT code", "energy_above_hull_meV_per_atom": 104, "magnetic_order": "none"}, "notes_on_the_results": {"notes": ["Within 1.5 eV of the Fermi level the density of states, per eV and atom and averaged over about 0.1 eV, is highest (0.41) at −1.30 eV. Within 1.5 eV of the Fermi level it is lowest (0.21) at +0.45 eV.", "The rest of the states lies in shells that aren't named, such as most elements' outer s, or in no orbital, as between the atoms. At the Fermi level it is so large that the named shells are a poor description. Most metals' empty p shells aren't projected on, so their neighbours' counts and shares take in part of that weight."]}, "run_times": {"this_property": ["Our DFT code, r²SCAN single point with density of states (13 atoms, 351 k-points, 1,920-point k-mesh for the density of states): 81 s on 16 vCPUs (Intel Xeon)."]}}